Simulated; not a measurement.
{"formula": "SrCaPdAg", "space_group": "F-43m", "property": "orbital make-up of the electronic states", "method": {"name": "r²SCAN, with Löwdin's projections of the states", "program": "our DFT code", "known_error": "In our tests on 61 crystals, our DFT code and VASP agreed within 0.05 eV on a centre and 1 point on a share nine times in ten, but another choice of orbitals often changes a share by 10 to 60% of itself, and typically moves a centre by 0.1 eV, or by 0.3 for an early metal's d and 0.7 for a metal's p."}, "notes": ["Our DFT code projects the states on free atoms' orbitals, made orthogonal by Löwdin's method, and our own script averages over energy, so counts and shares are approximate.", "A shell's centre is the mean energy of the middle 80% of its filled states, over all its element's atoms, and its marks are the means around their 10% and 90% points. Its count includes its share of the bonds, so a formally empty shell has one too.", "Energies are from the Fermi level, and states are counted down to −12 eV. A shell may have gaps between its marks, so its centre is a mean and needn't be a level. Weight in a distant band can pull a mark far out, and the centre too.", "Densities of states are of both spins, and are converged to about 5%, except beside narrow peaks and in dips. Those at the Fermi level are averaged over about 0.1 eV, so beside a steep edge they take in its tail.", "The rest of the states lies in shells that aren't named, such as most elements' outer s, or in no orbital, as between the atoms. Most metals' empty p shells aren't projected on, so their neighbours' counts and shares take in part of that weight.", "The empty d shells of Sr and Ca are projected on for the shares, and not for the counts.", "The d shells of Sr and Ca are wide enough to take in part of the neighbours' states, so their weight at the Fermi level can be too high."], "structure": {"cell": {"a": 7.405}, "sites": [["Sr", "4a", 0, 0, 0], ["Ca", "4b", 0.5, 0.5, 0.5], ["Pd", "4c", 0.25, 0.25, 0.25], ["Ag", "4d", 0.75, 0.75, 0.75]], "relaxed_in": "r²SCAN", "starting_structure": "a calculated one from the Alexandria database"}, "values": {"filled_shells": {"Pd 4d": {"electrons_per_atom": 9.7, "centre_eV": -2.66, "lower_mark_eV": -3.0, "upper_mark_eV": -2.3}, "Ag 4d": {"electrons_per_atom": 9.9, "centre_eV": -5.2, "lower_mark_eV": -5.3, "upper_mark_eV": -5.1}}, "states_at_the_fermi_level_per_eV_per_atom": 0.52, "mean_states_per_eV_per_atom_in_ranges_from_the_fermi_level": {"−1.5 to 0 eV": 0.32, "−0.3 to 0 eV": 0.35, "0 to 0.3 eV": 0.65, "0 to 1.5 eV": 0.63}, "shares_at_the_fermi_level_percent": {"Sr 4d": 39, "Ca 3d": 23, "Pd 4d": 4, "Ag 4d": 1, "the rest": 33}, "states_at_the_fermi_level_per_eV_per_atom_of_its_element": {"Sr 4d": 0.8, "Ca 3d": 0.48, "Pd 4d": 0.093, "Ag 4d": 0.02}}, "ground_state": {"method": "r²SCAN", "program": "our DFT code", "energy_above_hull_meV_per_atom": 76, "magnetic_order": "none"}, "notes_on_the_results": {"notes": ["Within 1.5 eV of the Fermi level the density of states, per eV and atom and averaged over about 0.1 eV, is highest (0.72) at +0.65 eV. Within 1.5 eV of the Fermi level it is lowest (0.20) at −0.60 eV."]}, "run_times": {"this_property": ["Our DFT code, r²SCAN single point with density of states, 2 runs (4 atoms, 8×8×8 k-mesh, 15×15×15 k-mesh for the density of states): 28 to 30 s each on 4 vCPUs (Intel Xeon).", "Of these, the runs added for the analysis of the shells (methods run: r²SCAN) used 1.9 vCPU-minutes.", "Of these, the runs added for the analysis of the Fermi level (methods run: r²SCAN) used 2.0 vCPU-minutes.", "A calculation may also rest on runs that weren't added for it."]}}